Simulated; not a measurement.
{"series": "Responses to fields and strains: Hf0.5Zr0.5O2 with n Ge on cation sites, in a cell of 32 formula units, as a (111) film at +2% strain", "what_changes": "the number n", "about": "These values are gathered from the members' own records, and the series may have further members that aren't given here. A pair of members is compared in the methods that have both. The methods disagree on it if two put it in opposite orders, each by more than any stated margin, and it's otherwise too close to tell if one is within that margin. Signs are counted likewise. A percentage is null where the mean size is within the margin. Agreement between methods doesn't show that they're right.", "quantities": [{"quantity": "the polar phase's static permittivity normal to the film", "methods_and_checks": ["DFT, for one domain at 0 K, from structures that the learned potential PET-MAD proposed. Each functional has its own relaxations. Against measurements, the static permittivity of stress-free cells in r²SCAN+rVV10 had errors of −31 to +145% (8 values) in HfO2 and its alloys and −11 to +27% (6 values) in ZrO2 and its alloys."], "members": [{"member": "n = 0 (Hf16Zr16O64)", "r²SCAN+rVV10": 23.8, "r²SCAN": 24.7, "PBEsol": 25.2, "LDA": 23.6}, {"member": "n = 2 (Hf15Zr15Ge2O64)", "r²SCAN+rVV10": 27.7, "r²SCAN": 30.4, "PBEsol": 28.8, "LDA": 26.9}], "agreement": {"margin": 0.3, "all methods": {"on_each_member's_sign": {"agree": 2, "disagree": 0}, "on_each_pair's_order": {"agree": 1, "disagree": 0}}, "r²SCAN against r²SCAN+rVV10": {"on_each_member's_sign": {"agree": 2, "disagree": 0}, "on_each_pair's_order": {"agree": 1, "disagree": 0}, "mean_difference": 1.8, "mean_absolute_difference_as_percent_of_the_mean_size": 7.0, "mean_absolute_difference_in_changes_between_members_as_percent_of_their_mean_size": 46.2}, "PBEsol against r²SCAN+rVV10": {"on_each_member's_sign": {"agree": 2, "disagree": 0}, "on_each_pair's_order": {"agree": 1, "disagree": 0}, "mean_difference": 1.25, "mean_absolute_difference_as_percent_of_the_mean_size": 4.9, "mean_absolute_difference_in_changes_between_members_as_percent_of_their_mean_size": 7.7}, "LDA against r²SCAN+rVV10": {"on_each_member's_sign": {"agree": 2, "disagree": 0}, "on_each_pair's_order": {"agree": 1, "disagree": 0}, "mean_difference": -0.5, "mean_absolute_difference_as_percent_of_the_mean_size": 1.9, "mean_absolute_difference_in_changes_between_members_as_percent_of_their_mean_size": 15.4}}}, {"quantity": "the polar phase's e33, in C/m²", "methods_and_checks": ["DFT, for one domain at 0 K, from structures that the learned potential PET-MAD proposed. Each functional has its own relaxations. Signs are for an axis along the polarisation, as counted from the fluorite structure. This quantity wasn't checked against measurements in HfO2 or ZrO2."], "members": [{"member": "n = 0 (Hf16Zr16O64)", "r²SCAN+rVV10": -1.49, "r²SCAN": -1.49, "PBEsol": -1.42, "LDA": -1.47}, {"member": "n = 2 (Hf15Zr15Ge2O64)", "r²SCAN+rVV10": -2.32, "r²SCAN": -3.8, "PBEsol": -2.19, "LDA": -1.95}], "agreement": {"margin": 0.015, "all methods": {"on_each_member's_sign": {"agree": 2, "disagree": 0}, "on_each_pair's_order": {"agree": 1, "disagree": 0}}, "r²SCAN against r²SCAN+rVV10": {"on_each_member's_sign": {"agree": 2, "disagree": 0}, "on_each_pair's_order": {"agree": 1, "disagree": 0}, "mean_difference": -0.74, "mean_absolute_difference_as_percent_of_the_mean_size": 38.8, "mean_absolute_difference_in_changes_between_members_as_percent_of_their_mean_size": 178.3}, "PBEsol against r²SCAN+rVV10": {"on_each_member's_sign": {"agree": 2, "disagree": 0}, "on_each_pair's_order": {"agree": 1, "disagree": 0}, "mean_difference": 0.1, "mean_absolute_difference_as_percent_of_the_mean_size": 5.2, "mean_absolute_difference_in_changes_between_members_as_percent_of_their_mean_size": 7.2}, "LDA against r²SCAN+rVV10": {"on_each_member's_sign": {"agree": 2, "disagree": 0}, "on_each_pair's_order": {"agree": 1, "disagree": 0}, "mean_difference": 0.195, "mean_absolute_difference_as_percent_of_the_mean_size": 10.2, "mean_absolute_difference_in_changes_between_members_as_percent_of_their_mean_size": 42.2}}}, {"quantity": "the polar phase's d33 with its plane clamped, in pm/V", "methods_and_checks": ["DFT, for one domain at 0 K, from structures that the learned potential PET-MAD proposed. Each functional has its own relaxations. Signs are for an axis along the polarisation, as counted from the fluorite structure. This quantity wasn't checked against measurements in HfO2 or ZrO2."], "members": [{"member": "n = 0 (Hf16Zr16O64)", "r²SCAN+rVV10": -1.32, "r²SCAN": -1.55, "PBEsol": -1.1, "LDA": -0.76}, {"member": "n = 2 (Hf15Zr15Ge2O64)", "r²SCAN+rVV10": -0.51, "r²SCAN": -0.52, "PBEsol": -0.15, "LDA": 0.35}], "agreement": {"margin": 0.05, "all methods": {"on_each_member's_sign": {"agree": 1, "disagree": 1}, "on_each_pair's_order": {"agree": 1, "disagree": 0}}, "r²SCAN against r²SCAN+rVV10": {"on_each_member's_sign": {"agree": 2, "disagree": 0}, "on_each_pair's_order": {"agree": 1, "disagree": 0}, "mean_difference": -0.12, "mean_absolute_difference_as_percent_of_the_mean_size": 13.1, "mean_absolute_difference_in_changes_between_members_as_percent_of_their_mean_size": 27.2}, "PBEsol against r²SCAN+rVV10": {"on_each_member's_sign": {"agree": 2, "disagree": 0}, "on_each_pair's_order": {"agree": 1, "disagree": 0}, "mean_difference": 0.29, "mean_absolute_difference_as_percent_of_the_mean_size": 31.7, "mean_absolute_difference_in_changes_between_members_as_percent_of_their_mean_size": 17.3}, "LDA against r²SCAN+rVV10": {"on_each_member's_sign": {"agree": 1, "disagree": 1}, "on_each_pair's_order": {"agree": 1, "disagree": 0}, "mean_difference": 0.71, "mean_absolute_difference_as_percent_of_the_mean_size": 77.6, "mean_absolute_difference_in_changes_between_members_as_percent_of_their_mean_size": 37.0}}}, {"quantity": "the monoclinic phase's static permittivity normal to the film, with its long axis (when stress-free) at about 55° to the film's normal, its twofold axis at about 55° to the film's normal and the normal within its obtuse angle", "methods_and_checks": ["DFT, for one domain at 0 K, from structures that the learned potential PET-MAD proposed. Each functional has its own relaxations. Against measurements, the static permittivity of stress-free cells in r²SCAN+rVV10 had errors of −31 to +145% (8 values) in HfO2 and its alloys and −11 to +27% (6 values) in ZrO2 and its alloys."], "members": [{"member": "n = 0 (Hf16Zr16O64)", "r²SCAN+rVV10": 20.5, "r²SCAN": 20.9, "PBEsol": 21.3, "LDA": 20.2}, {"member": "n = 2 (Hf15Zr15Ge2O64)", "r²SCAN+rVV10": 20.2, "r²SCAN": 20.5, "PBEsol": 21.1, "LDA": 20.1}], "agreement": {"margin": 0.2, "all methods": {"on_each_member's_sign": {"agree": 2, "disagree": 0}, "on_each_pair's_order": {"agree": 0, "disagree": 0, "too_close_to_tell": 1}}, "r²SCAN against r²SCAN+rVV10": {"on_each_member's_sign": {"agree": 2, "disagree": 0}, "on_each_pair's_order": {"agree": 1, "disagree": 0}, "mean_difference": 0.35, "mean_absolute_difference_as_percent_of_the_mean_size": 1.7, "mean_absolute_difference_in_changes_between_members_as_percent_of_their_mean_size": 33.3}, "PBEsol against r²SCAN+rVV10": {"on_each_member's_sign": {"agree": 2, "disagree": 0}, "on_each_pair's_order": {"agree": 0, "disagree": 0, "too_close_to_tell": 1}, "mean_difference": 0.85, "mean_absolute_difference_as_percent_of_the_mean_size": 4.2, "mean_absolute_difference_in_changes_between_members_as_percent_of_their_mean_size": 33.3}, "LDA against r²SCAN+rVV10": {"on_each_member's_sign": {"agree": 2, "disagree": 0}, "on_each_pair's_order": {"agree": 0, "disagree": 0, "too_close_to_tell": 1}, "mean_difference": -0.2, "mean_absolute_difference_as_percent_of_the_mean_size": 1.0, "mean_absolute_difference_in_changes_between_members_as_percent_of_their_mean_size": 66.7}}}]}